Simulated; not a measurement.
{"formula": "Ba2Zn3Ga", "space_group": "Fmmm", "property": "Bader charges", "method": {"name": "r²SCAN, with Bader's analysis of the density", "program": "our DFT code", "known_error": "In our tests on over 100 crystals, our DFT code's and VASP's mean charges of an element differed by 0.01 e in the median, and by about 0.3 e at most, in perchlorates, where our DFT code's match a calculation with all the electrons."}, "notes": ["Sites are numbered by element in the order of the structure's list, and are given only where an element's atoms differ by 0.05 e or more.", "A Bader charge is not an oxidation state: in a salt it's usually smaller, and in an alloy it also counts how the atoms share the space.", "Our own script averages the atoms' charges, and gives any maximum of the density on a bond between two like atoms of a non-metal or metalloid to those atoms.", "Electrons between the atoms, as in an electride, count as an atom's unless the density has a maximum there."], "caution": "The crystal's structure or ground state is in some doubt; see the notes after the results.", "values": {"mean_charges_e": {"Ba": 1.19, "Zn": -0.51, "Ga": -0.85}, "charges_of_unlike_sites_e": {"Zn1": -0.47, "Zn2": -0.53}, "mean_basin_volumes_Å3": {"Ba": 30.2, "Zn": 26.8, "Ga": 30.9}}, "structure": {"cell": {"a": 9.094, "b": 9.585, "c": 15.781}, "sites": [["Ba", "8f", 0.25, 0.25, 0.25], ["Ba", "8h", 0, 0.2335, 0], ["Zn", "8i", 0, 0, 0.1713], ["Zn", "16n", 0.2406, 0, 0.4161], ["Ga", "8i", 0, 0, 0.3358]], "relaxed_in": "r²SCAN", "starting_structure": "a calculated one from the Alexandria database"}, "ground_state": {"method": "r²SCAN", "program": "our DFT code", "energy_above_hull_meV_per_atom": 47, "magnetic_order": "none"}, "notes_on_the_results": {"notes": ["The remaining notes are on the crystal's structure and ground state.", "Another structure of this formula, one built by analogy with a form of Ca₂Zn₃Ga, in space group Cm, lies 17 meV per atom below the crystal."]}, "run_times": {"this_property": ["Our DFT code, r²SCAN single point with Bader charges (12 atoms, 256 k-points): 28 s on 16 vCPUs (AMD EPYC)."]}}